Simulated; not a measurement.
{"formula": "TlIn5S7", "space_group": "P2_1/m", "property": "effective masses", "method": {"name": "r²SCAN without spin–orbit coupling or phonons, as the bare bands' conductivity masses, averaged over each edge's carriers at 300 K", "program": "The DFT code and BoltzTraP2 26.3.1", "known_error": "In our tests against HSE06 with spin–orbit coupling, r²SCAN's mean masses were 8% off for the electrons of 12 semiconductors and 13% off for the holes of nine, which were mostly too light."}, "notes": ["A carrier's mass is the harmonic mean over directions.", "The distance to the next band is the least at one k-point, among the states within 0.1 eV of the edge.", "Spin–orbit coupling on its heavy atoms can change the masses markedly.", "Coordinates of k are in the reciprocal axes of the conventional cell."], "caution": "The crystal's structure or ground state is in some doubt; see the notes after the results.", "values": {"electron_mass_mₑ": 0.44, "electron_masses_by_direction_mₑ": {"along b": 0.3, "along [10−1]": 0.46, "at 26° from the normal to the bc plane": 0.7}, "electron_density_of_states_mass_mₑ": 0.48, "effective_density_of_conduction_states_at_300_K_per_cm3": 8.2e+18, "conduction_bottom_at": "zone-boundary point k = (0, 0, 0.5)", "distance_to_the_next_conduction_band_eV": 0.0, "hole_mass_mₑ": 0.6, "hole_masses_by_direction_mₑ": {"at 7° from the normal to the ab plane": 0.47, "along b": 0.49, "at 7° from a": 1.3}, "hole_density_of_states_mass_mₑ": 0.64, "effective_density_of_valence_states_at_300_K_per_cm3": 1.3e+19, "valence_top_at": "zone-boundary point k = (0, 0, 0.5)", "distance_to_the_next_valence_band_eV": 0.36}, "structure": {"cell": {"a": 9.16, "b": 3.91, "c": 17.581, "beta": 102.28}, "sites": [["Tl", "2e", 0.0254, 0.25, 0.2244], ["In", "2e", 0.1719, 0.25, 0.0322], ["In", "2e", 0.433, 0.25, 0.3804], ["In", "2e", 0.4742, 0.25, 0.8984], ["In", "2e", 0.6806, 0.25, 0.3123], ["In", "2e", 0.8551, 0.25, 0.5454], ["S", "2e", 0.2642, 0.25, 0.7704], ["S", "2e", 0.335, 0.25, 0.5052], ["S", "2e", 0.386, 0.25, 0.1496], ["S", "2e", 0.6695, 0.25, 0.0332], ["S", "2e", 0.7444, 0.25, 0.6707], ["S", "2e", 0.9421, 0.25, 0.4108], ["S", "2e", 0.9639, 0.25, 0.9122]], "relaxed_in": "r²SCAN", "starting_structure": "a measured one from the Crystallography Open Database"}, "ground_state": {"method": "r²SCAN", "program": "dft", "energy_above_hull_meV_per_atom": 0, "magnetic_order": "none"}, "notes_on_the_results": {"notes": ["The remaining notes are on the crystal's structure and ground state.", "Without spin–orbit coupling, a narrow gap in r²SCAN of a compound of Sb, Te, Hg or Tl can be too wide as well as too narrow."]}, "run_times": {"this_property": ["r²SCAN single point with band energies, 6 runs (26 atoms, 48 k-points): from 12 s (bands at 12 k-points) to 95 s (bands at 320 k-points) on 16 vCPUs (AMD EPYC), summing to 4.8 min.", "BoltzTraP2, band interpolation and Boltzmann transport (26 atoms, 4 bands, 437 irreducible k-points): 20 s on 4 vCPUs (AMD EPYC).", "Together these used 78 vCPU-minutes."]}}